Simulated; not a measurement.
{"formula": "FeRu3Ga2", "space_group": "P4/mmm", "property": "Mössbauer parameters", "of": {"nucleus": "99Ru"}, "method": {"name": "r²SCAN", "program": "dft", "known_error": "In our tests its isomer shifts missed 11 measured ones by 0.06 mm/s on average, of a range of 1.9."}, "notes": ["The parameters are for atoms at rest. Velocities are for the γ ray of 89.4 keV. The coupling is eQVzz, for the excited level's tabulated quadrupole moment Q of +231 mb (Stone, IAEA, INDC(NDS)-0833, 2021). A site's number counts its element's sites in the structure's order.", "The hyperfine field rests on the calculated magnetic order, leaves out its orbital and dipolar parts, which can be as large, and isn't given as a value. In our tests on two oxides, with parallel spins, it was 0.9 and 2.9 times the measured one.", "The isomer shift is against Ru metal, from the density at the nucleus by a straight line that is fitted to the measured shifts of 11 sites. Four of those are complex ions, which we calculated in salts of our own choice. We haven't compared this nucleus's calculated couplings with measured ones.", "The gradients are those of the magnetic state, whose order, uneven filling of the orbitals or slight distortion can give a site a gradient or an asymmetry that the structure's symmetry forbids.", "The remaining notes are on the crystal's structure and ground state.", "r²SCAN puts the magnetic metals Cr, Fe and Co too low in energy beside many of their compounds, so one that has been made can seem unstable, most of all where that element is among its competing phases.", "r²SCAN can give a metal moments that are too large, or that the real one lacks, and can choose the wrong order."], "caution": "Some of these results are doubtful; see the notes after them.", "structure": {"cell": {"a": 2.985, "c": 8.945}, "sites": [["Fe", "1a", 0, 0, 0], ["Ru", "1d", 0.5, 0.5, 0.5], ["Ru", "2h", 0.5, 0.5, 0.163], ["Ga", "2g", 0, 0, 0.3333]], "relaxed_in": "r²SCAN", "starting_structure": "a calculated one from the Alexandria database"}, "values": {"sites": {"Ru1": {"isomer_shift_mm_per_s": -0.59, "quadrupole_coupling_mm_per_s": 0.02, "contact_hyperfine_field_T": null}, "Ru2": {"isomer_shift_mm_per_s": -0.36, "quadrupole_coupling_mm_per_s": -0.22, "Vzz_1e21_V_per_m2": -2.81, "asymmetry": 0.29, "Vzz_axis": "at 41° to its shortest bond (to Fe)", "contact_hyperfine_field_T": null}}, "mean_isomer_shift_mm_per_s": -0.43}, "ground_state": {"method": "r²SCAN", "program": "dft", "energy_above_hull_meV_per_atom": 34, "magnetic_order": "antiferromagnetic"}, "notes_on_the_results": {"notes": ["At Ru1, a coarser mesh of k-points changes the quadrupole coupling by 0.01 mm/s.", "So its gradient, in 10²¹ V/m², isn't given as a value: Vzz = +0.23 along c and η = 0.47.", "At Ru1 the calculation gives a contact hyperfine field of size 5.7 T.", "At Ru2 the calculation gives a contact hyperfine field of size 12.1 T.", "By Löwdin's projections, Ru1's d orbitals hold 7.53 electrons, and dxy + dx²−y² − (dxz + dyz)/2 − dz² is +0.01, with z along the axis of Vzz; Ru2's d orbitals hold 7.49 electrons, and dxy + dx²−y² − (dxz + dyz)/2 − dz² is −0.06, with z along the axis of Vzz. These counts move charge from anions to cations, so they compare only between sites with like neighbours, and to about 0.03 electron. A positive imbalance makes Vzz more positive, but uneven p orbitals, which aren't counted, often outweigh it."]}, "run_times": {"this_property": ["r²SCAN single point with electric field gradients, 2 runs (24 atoms, spin-polarised): 90 s (300 k-points) and 2.4 min (576 k-points) on 16 vCPUs (Intel Xeon).", "r²SCAN single point (24 atoms, 300 k-points, spin-polarised): 41 s on 16 vCPUs (AMD EPYC).", "Together these used 74 vCPU-minutes."]}}